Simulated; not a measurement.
{"series": "Core levels after a step on α-cristobalite SiO₂(101) with 4.9 single silanols per nm²: first SiMe₃(NMe₂) binds at O–H and loses NMe₂ as HNMe₂; and in this step a precursor of Si displaces the grafted silyl group, which leaves with Cl", "what_changes": "the rest of the precursor", "about": "These values are gathered from the members' own records, and the series may have further members that aren't given here. A pair of members is compared in the methods that have both. The methods disagree on it if two put it in opposite orders, each by more than any stated margin, and it's otherwise too close to tell if one is within that margin. Signs are counted likewise. A percentage is null where the mean size is within the margin. Agreement between methods doesn't show that they're right.", "quantities": [{"quantity": "Si 2p3/2 binding energy from the clean face's vacuum level, in eV", "methods_and_checks": ["Plane-wave PAW DFT in VASP 6.6.1, as the difference of total energies with and without a core hole, corrected on a surface for the hole's periodic images. Each functional takes the same structure, which r²SCAN+rVV10 in our DFT code relaxed, mostly from a learned potential's proposal. Each element's binding energies are tied to one measured line, so the functionals' agreement on their size shows little, and it's their changes between members that test them. The runs have a frozen core, and on our test molecules r²SCAN's 2p shifts of Al, Si, P and S were on average 6 to 7% larger than all-electron PySCF's, by up to 0.6 eV, and some metals' were off by as large a share or more. A small shift whose initial- and final-state parts nearly cancel can be off by a larger one. A member with unlike atoms of an element gives the sort that its note names. Unless the quantity names an element, that atom can be of another element from one member to the next, as the one that binds comes first. Outside metals each face has its own zero, its vacuum level, so a change of binding energy between faces includes that of their potentials, and spectra wouldn't show it as it stands. Members can differ in their site and coverage, and their own records have the known errors."], "members": [{"member": "SiCl₄", "note": "2p3/2 of Si in Cl3Si, bonded to 3 Cl, and to O of the surface; its sort is unchecked against measurements", "r²SCAN": 109.59, "HSE06": 109.66, "PBEsol": 109.33}, {"member": "SiH₂Cl₂", "note": "2p3/2 of Si in ClH2Si, bonded to 2 H and Cl, and to O of the surface; its own record has a doubt; its sort is unchecked against measurements", "r²SCAN": 108.3, "HSE06": 108.34, "PBEsol": 108.14}], "agreement": {"margin": 0.1, "all methods": {"on_each_member's_sign": {"agree": 2, "disagree": 0}, "on_each_pair's_order": {"agree": 1, "disagree": 0}}, "HSE06 against r²SCAN": {"on_each_member's_sign": {"agree": 2, "disagree": 0}, "on_each_pair's_order": {"agree": 1, "disagree": 0}, "mean_difference": 0.055, "mean_absolute_difference_as_percent_of_the_mean_size": 0.1, "mean_absolute_difference_in_changes_between_members_as_percent_of_their_mean_size": 2.3}, "PBEsol against r²SCAN": {"on_each_member's_sign": {"agree": 2, "disagree": 0}, "on_each_pair's_order": {"agree": 1, "disagree": 0}, "mean_difference": -0.21, "mean_absolute_difference_as_percent_of_the_mean_size": 0.2, "mean_absolute_difference_in_changes_between_members_as_percent_of_their_mean_size": 7.8}}}, {"quantity": "Cl 2p3/2 binding energy from the clean face's vacuum level, in eV", "methods_and_checks": ["Plane-wave PAW DFT in VASP 6.6.1, as the difference of total energies with and without a core hole, corrected on a surface for the hole's periodic images. Each functional takes the same structure, which r²SCAN+rVV10 in our DFT code relaxed, mostly from a learned potential's proposal. Each element's binding energies are tied to one measured line, so the functionals' agreement on their size shows little, and it's their changes between members that test them. The runs have a frozen core, and on our test molecules r²SCAN's 2p shifts of Al, Si, P and S were on average 6 to 7% larger than all-electron PySCF's, by up to 0.6 eV, and some metals' were off by as large a share or more. A small shift whose initial- and final-state parts nearly cancel can be off by a larger one. A member with unlike atoms of an element gives the sort that its note names. Unless the quantity names an element, that atom can be of another element from one member to the next, as the one that binds comes first. Outside metals each face has its own zero, its vacuum level, so a change of binding energy between faces includes that of their potentials, and spectra wouldn't show it as it stands. Members can differ in their site and coverage, and their own records have the known errors."], "members": [{"member": "SiCl₄", "note": "2p3/2 of Cl in Cl3Si, bonded to Si; its sort is unchecked against measurements", "r²SCAN": 206.24, "HSE06": 206.25, "PBEsol": 206.18}, {"member": "SiH₂Cl₂", "note": "2p3/2 of Cl in ClH2Si, bonded to Si; its own record has a doubt; its sort is unchecked against measurements", "r²SCAN": 205.96, "HSE06": 205.94, "PBEsol": 205.92}], "agreement": {"margin": 0.1, "all methods": {"on_each_member's_sign": {"agree": 2, "disagree": 0}, "on_each_pair's_order": {"agree": 1, "disagree": 0}}, "HSE06 against r²SCAN": {"on_each_member's_sign": {"agree": 2, "disagree": 0}, "on_each_pair's_order": {"agree": 1, "disagree": 0}, "mean_difference": -0.005, "mean_absolute_difference_as_percent_of_the_mean_size": 0.0, "mean_absolute_difference_in_changes_between_members_as_percent_of_their_mean_size": 10.7}, "PBEsol against r²SCAN": {"on_each_member's_sign": {"agree": 2, "disagree": 0}, "on_each_pair's_order": {"agree": 1, "disagree": 0}, "mean_difference": -0.05, "mean_absolute_difference_as_percent_of_the_mean_size": 0.0, "mean_absolute_difference_in_changes_between_members_as_percent_of_their_mean_size": 7.1}}}, {"quantity": "shift from the substrate's own line, of a surface atom that the species has changed, in eV", "methods_and_checks": ["Plane-wave PAW DFT in VASP 6.6.1, as the difference of total energies with and without a core hole, corrected on a surface for the hole's periodic images. Each functional takes the same structure, which r²SCAN+rVV10 in our DFT code relaxed, mostly from a learned potential's proposal. Each element's binding energies are tied to one measured line, so the functionals' agreement on their size shows little, and it's their changes between members that test them. The runs have a frozen core, and on our test molecules r²SCAN's 2p shifts of Al, Si, P and S were on average 6 to 7% larger than all-electron PySCF's, by up to 0.6 eV, and some metals' were off by as large a share or more. A small shift whose initial- and final-state parts nearly cancel can be off by a larger one. A member with unlike atoms of an element gives the sort that its note names. Unless the quantity names an element, that atom can be of another element from one member to the next, as the one that binds comes first. Outside metals each face has its own zero, its vacuum level, so a change of binding energy between faces includes that of their potentials, and spectra wouldn't show it as it stands. Members can differ in their site and coverage, and their own records have the known errors."], "members": [{"member": "SiCl₄", "note": "1s of surface O bonded to Si, and to Si of the species; its sort is unchecked against measurements", "r²SCAN": 0.45, "HSE06": 0.44, "PBEsol": 0.45}, {"member": "SiH₂Cl₂", "note": "1s of surface O bonded to Si, and to Si of the species; its own record has a doubt; its sort is unchecked against measurements", "r²SCAN": 0.24, "HSE06": 0.21, "PBEsol": 0.25}], "agreement": {"margin": 0.1, "all methods": {"on_each_member's_sign": {"agree": 2, "disagree": 0}, "on_each_pair's_order": {"agree": 1, "disagree": 0}}, "HSE06 against r²SCAN": {"on_each_member's_sign": {"agree": 2, "disagree": 0}, "on_each_pair's_order": {"agree": 1, "disagree": 0}, "mean_difference": -0.02, "mean_absolute_difference_as_percent_of_the_mean_size": 5.8, "mean_absolute_difference_in_changes_between_members_as_percent_of_their_mean_size": 9.5}, "PBEsol against r²SCAN": {"on_each_member's_sign": {"agree": 2, "disagree": 0}, "on_each_pair's_order": {"agree": 1, "disagree": 0}, "mean_difference": 0.005, "mean_absolute_difference_as_percent_of_the_mean_size": 1.4, "mean_absolute_difference_in_changes_between_members_as_percent_of_their_mean_size": 4.8}}}]}